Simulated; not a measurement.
{"formula": "SrAl2C2", "space_group": "P-3m1", "property": "electronic permittivity and Born charges", "method": {"name": "HSE06 perturbation theory, with the ions held, on the structure from r²SCAN", "program": "dft", "known_error": "In our tests of HSE06 on 19 crystals without moments, the electronic permittivity was typically 2% from the measured one, and at worst 35% too low."}, "notes": ["The indices and the reflectance, at normal incidence, hold well below the gap and above the vibrations, and the polarisability is by Clausius and Mossotti's relation. A single permittivity is a mean over directions, and the single index and the reflectance follow from the mean electronic permittivity. The principal indices are listed lowest first, and the birefringence is their spread.", "Tensors have x along a and y in the plane of a and b, and a Born tensor is that of the atom at its site's listed position, with a row for each direction of the field.", "The structure's stability wasn't tested in HSE06."], "caution": "Some of these results are doubtful; see the notes after them.", "values": {"electronic_permittivity": 8.01, "refractive_index": 2.83, "principal_refractive_indices": [2.779, 2.779, 2.931], "birefringence": 0.152, "reflectance_below_the_gap": 0.228, "electronic_polarisability_Å3_per_formula_unit": 11.8, "electronic_permittivity_tensor": [[7.72, 0, 0], [0, 7.72, 0], [0, 0, 8.59]], "born_charges_e": [{"site": "Sr", "mean": 2.68, "tensor": [[2.21, 0, 0], [0, 2.21, 0], [0, 0, 3.61]]}, {"site": "Al", "mean": 2.04, "tensor": [[2.24, 0, 0], [0, 2.24, 0], [0, 0, 1.65]]}, {"site": "C", "mean": -3.38, "tensor": [[-3.35, 0, 0], [0, -3.35, 0], [0, 0, -3.45]]}]}, "structure": {"cell": {"a": 3.519, "c": 6.584}, "sites": [["Sr", "1a", 0, 0, 0], ["Al", "2d", "1/3", "2/3", 0.3732], ["C", "2d", "1/3", "2/3", 0.6987]], "relaxed_in": "r²SCAN", "starting_structure": "a guess, made by putting other elements into another crystal's structure, and relaxing or resizing it with learned potentials"}, "ground_state": {"method": "r²SCAN", "program": "dft", "energy_above_hull_meV_per_atom": 0, "magnetic_order": "none"}, "notes_on_the_results": {"notes": ["Where the gap without exact exchange is narrow or closed, as it is here, HSE06's electronic permittivity can be far off.", "The remaining notes are on the crystal's structure and ground state.", "At its size, the gap in r²SCAN is typically 20 to 40% too narrow, by our tests, and can be under half the real one."]}, "run_times": {"this_property": ["HSE06 single point (5 atoms, 75 k-points): 4 s on 16 vCPUs (AMD EPYC).", "HSE06 DFPT permittivity and Born charges with their ground state (5 atoms, 75 k-points, 864-point k-mesh for the field's response in a reduced basis, 1,568-point k-mesh for the sum of the electric susceptibility, 32-point k-mesh for the exact exchange in that response): 2.5 min on 16 vCPUs (AMD EPYC).", "Together these used 40 vCPU-minutes."]}}